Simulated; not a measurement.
{"formula": "SrCuScTeS2", "space_group": "Cmcm", "property": "orbital make-up of the electronic states", "method": {"name": "r²SCAN, with Löwdin's projections of the states", "program": "our DFT code", "known_error": "In our tests on 61 crystals, our DFT code and VASP agreed within 0.05 eV on a centre and 1 point on a share nine times in ten, but another choice of orbitals often changes a share by 10 to 60% of itself, and typically moves a centre by 0.1 eV, or by 0.3 for an early metal's d and 0.7 for a metal's p."}, "notes": ["Our DFT code projects the states on free atoms' orbitals, made orthogonal by Löwdin's method, and our own script averages over energy, so counts and shares are approximate.", "A shell's centre is the mean energy of the middle 80% of its filled states, over all its element's atoms, and its marks are the means around their 10% and 90% points. Its count includes its share of the bonds, so a formally empty shell has one too.", "Energies are from the valence-band top, and states are counted down to −12 eV, or −17 for Sc 3d, Te 5s, Te 5p and S 3p. A shell may have gaps between its marks, so its centre is a mean and needn't be a level. Weight in a distant band can pull a mark far out, and the centre too.", "The shares of the highest filled and the lowest empty state are means over any states that are degenerate with them. Those within 0.3 eV can differ, since a flatter band nearby can outweigh that state.", "The rest of the states lies in shells that aren't named, such as most elements' outer s, or in no orbital, as between the atoms. Most metals' empty p shells aren't projected on, so their neighbours' counts and shares take in part of that weight.", "The empty d shell of Sr is projected on for the shares, and not for the counts.", "The d shells of Sr and Sc are wide enough to take in part of the neighbours' states, so their weight in the filled states can be too high.", "These states are calculated without spin–orbit coupling, which would split Te 5p.", "The remaining notes are on the crystal's structure and ground state.", "r²SCAN puts Cu's and Ag's filled d levels too high, so such a compound's gap is typically 0.6 to 1.1 eV too narrow, and can close."], "structure": {"cell": {"a": 3.921, "b": 13.939, "c": 10.528}, "sites": [["Sr", "4c", 0, 0.2112, 0.25], ["Cu", "4c", 0, 0.5208, 0.25], ["Sc", "4a", 0, 0, 0], ["Te", "4c", 0, 0.9012, 0.25], ["S", "8f", 0, 0.3853, 0.5715]], "relaxed_in": "r²SCAN", "starting_structure": "a calculated one from the Open Quantum Materials Database"}, "values": {"filled_shells": {"Cu 3d": {"electrons_per_atom": 9.7, "centre_eV": -2.81, "lower_mark_eV": -4.2, "upper_mark_eV": -1.4}, "Sc 3d": {"electrons_per_atom": 1.7, "centre_eV": null, "lower_mark_eV": null, "upper_mark_eV": -1.4}, "Te 5s": {"electrons_per_atom": 1.8, "centre_eV": -11.61, "lower_mark_eV": -11.9, "upper_mark_eV": -9.5}, "Te 5p": {"electrons_per_atom": 4.9, "centre_eV": -3.09, "lower_mark_eV": -5.1, "upper_mark_eV": -1.0}, "S 3p": {"electrons_per_atom": 5.0, "centre_eV": -3.73, "lower_mark_eV": -5.1, "upper_mark_eV": -1.7}}, "shares_within_0.3_eV_of_the_valence_band_top_percent": {"Te 5p": 59, "Cu 3d": 21, "S 3p": 10, "Sr 4d": 4, "Sc 3d": 3, "the rest": 2}, "shares_within_0.3_eV_of_the_conduction_band_bottom_percent": {"Sc 3d": 68, "Sr 4d": 19, "S 3p": 4, "Cu 3d": 2, "Te 5p": 1, "the rest": 6}, "shares_of_the_highest_filled_state_percent": {"Te 5p": 62, "Cu 3d": 18, "S 3p": 14, "Sr 4d": 4, "the rest": 1}, "shares_of_the_lowest_empty_state_percent": {"Sc 3d": 63, "Sr 4d": 23, "Cu 3d": 4, "S 3p": 2, "Te 5p": 1, "the rest": 7}}, "ground_state": {"method": "r²SCAN", "program": "our DFT code", "energy_above_hull_meV_per_atom": 94, "magnetic_order": "none"}, "notes_on_the_results": {"notes": ["Part of Sc 3d lies far down, among the s bands, which pull its lower mark down to −8.9 eV, and can pull its centre too, which comes out at −3.40 eV, so neither is given as a value."]}, "run_times": {"this_property": ["Our DFT code, r²SCAN single point with density of states, 2 runs (12 atoms, 192 k-points, 1,350-point k-mesh for the density of states): 38 to 40 s each on 16 vCPUs (AMD EPYC).", "Of these, the runs added for the analysis of the shells (methods run: r²SCAN) used 10 vCPU-minutes.", "Of these, the runs added for the analysis of the band edges (methods run: r²SCAN) used 11 vCPU-minutes.", "A calculation may also rest on runs that weren't added for it."]}}